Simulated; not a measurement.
{"formula": "La2HfO5", "space_group": "Cmcm", "property": "Bader charges", "method": {"name": "r²SCAN, with Bader's analysis of the density", "program": "our DFT code", "known_error": "In our tests on over 100 crystals, our DFT code's and VASP's mean charges of an element differed by 0.01 e in the median, and by about 0.3 e at most, in perchlorates, where our DFT code's match a calculation with all the electrons."}, "notes": ["A Bader charge is not an oxidation state: in a salt it's usually smaller, and in an alloy it also counts how the atoms share the space.", "Our own script averages the atoms' charges, and gives any maximum of the density on a bond between two like atoms of a non-metal or metalloid to those atoms.", "The values leave out spin–orbit coupling.", "The remaining notes are on the crystal's structure and ground state.", "The gap in r²SCAN is typically 20 to 30% too narrow, by our tests."], "caution": "The crystal's structure or ground state is in some doubt; see the notes after the results.", "values": {"mean_charges_e": {"La": 2.12, "Hf": 2.7, "O": -1.39}, "mean_basin_volumes_Å3": {"La": 20.8, "Hf": 10.7, "O": 17.4}}, "structure": {"cell": {"a": 4.194, "b": 12.028, "c": 11.141}, "sites": [["La", "8f", 0, 0.1386, 0.0719], ["Hf", "4c", 0, 0.8311, 0.25], ["O", "4c", 0, 0.2839, 0.25], ["O", "8f", 0, 0.0504, 0.6204], ["O", "8f", 0, 0.2807, 0.5966]], "relaxed_in": "r²SCAN", "starting_structure": "a calculated one from the Materials Project"}, "ground_state": {"method": "r²SCAN", "program": "our DFT code", "energy_above_hull_meV_per_atom": 107, "magnetic_order": "none"}, "notes_on_the_results": {"notes": ["The remaining notes are on the crystal's structure and ground state.", "Another structure of this formula, one from the Materials Project in space group Pnma, lies 80 meV per atom below the crystal."]}, "run_times": {"this_property": ["Our DFT code, r²SCAN single point with Bader charges (16 atoms, 162 k-points): 33 s on 4 vCPUs (AMD EPYC)."]}}